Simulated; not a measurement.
{"formula": "Mg6NiAu5", "space_group": "Cmmm", "property": "relaxed structure and formation energy", "method": {"name": "r²SCAN", "program": "dft", "known_error": "On alloys and other crystals with few anions or none in our tests, it missed measured formation enthalpies by 0.05 eV per atom and volumes by 1.5% on average. Its competing phases and elements may have used any of our builds. Put on one zero, their energies agreed within 0.13 meV per atom in nine of ten, but about one magnetic run in fifty ended in another state."}, "notes": ["The values with spin–orbit coupling rest on a further run, with no atom moved. All the others leave it out.", "The hull is built from a list of measured and predicted phases of these elements, in the same method. Most of those were relaxed by a learned potential and then loosely by DFT, which in a few left the potential's cell as it was.", "In our tests the cohesive energies of 22 transition metals missed by 0.4 eV per atom on average, and a compound carries its elements' errors in proportion.", "The states at the Fermi level are averaged over about 0.1 eV.", "A label such as Mg1 counts that element's sites, in the structure's order.", "The formation energy is relative to hcp Mg, ferromagnetic fcc Ni and fcc Au.", "Our list of phases has no other structure of this formula, so none was compared."], "structure": {"cell": {"a": 4.552, "b": 13.673, "c": 6.512}, "sites": [["Mg", "4k", 0, 0, 0.2461], ["Mg", "8n", 0, 0.3372, 0.243], ["Ni", "2b", 0.5, 0, 0], ["Au", "2c", 0.5, 0, 0.5], ["Au", "4i", 0, 0.1613, 0], ["Au", "4j", 0, 0.1712, 0.5]], "relaxed_in": "r²SCAN", "before_relaxation": {"source": "a calculated one from the Alexandria database", "space_group": "P2/m", "cell": {"a": 4.56, "b": 6.723, "c": 7.187, "beta": 107.93}, "sites": [["Mg", "2i", 0, 0.2458, 0], ["Mg", "4o", 0.3375, 0.2425, 0.6739], ["Ni", "1d", 0.5, 0, 0], ["Au", "1e", 0.5, 0.5, 0], ["Au", "2m", 0.1609, 0, 0.3225], ["Au", "2n", 0.1705, 0.5, 0.3416]]}}, "values": {"formation_energy_eV_per_atom": -0.513, "energy_above_hull_meV_per_atom": 31, "cohesive_energy_eV_per_atom": 3.18, "band_gap_eV": 0.0, "states_at_fermi_level_per_eV_per_atom": 0.3, "unenhanced_sommerfeld_coefficient_mJ_per_K2_per_mol_of_atoms": 0.72, "density_g_per_cm3": 9.75, "volume_Å3_per_atom": 16.89, "magnetic_order": "none", "formation_energy_with_spin_orbit_eV_per_atom": -0.522, "band_gap_with_spin_orbit_eV": 0.0, "states_at_fermi_level_with_spin_orbit_per_eV_per_atom": 0.32, "dimensions_of_bonding": 3, "is_polar": false, "nearest_neighbours_Å": {"Mg–Au": 2.73, "Mg–Ni": 2.73}, "neighbours": {"Mg1": "6 Au (2 at 2.73, 2 at 2.81 and 2 at 2.87 Å), 2 Ni at 2.78 Å and 6 Mg (4 at 3.18, 1 at 3.21 and 1 at 3.31 Å)", "Mg2": "1 Ni at 2.73 Å, 7 Au at 2.77 to 2.88 Å and 6 Mg at 3.16 to 3.35 Å", "Ni": "8 Mg (4 at 2.73 and 4 at 2.78 Å) and 6 Au (4 at 3.17 and 2 at 3.26 Å)", "Au1": "8 Mg (4 at 2.78 and 4 at 2.81 Å), 2 Ni at 3.26 Å and 4 Au at 3.27 Å", "Au2": "8 Mg (2 at 2.73, 4 at 2.77 and 2 at 2.88 Å), 2 Ni at 3.17 Å and 4 Au (2 at 3.26 and 2 at 3.33 Å)", "Au3": "8 Mg (2 at 2.82, 4 at 2.83 and 2 at 2.87 Å) and 6 Au (2 at 3.13, 2 at 3.26 and 2 at 3.27 Å)"}, "lowest_mixture_of_other_formulas": [{"formula": "MgAu", "space_group": "Pm-3m", "share_of_atoms": 0.708, "formation_energy_eV_per_atom": -0.61, "structure_is_from": "the Materials Project"}, {"formula": "Mg5Au3", "space_group": "I4/mcm", "share_of_atoms": 0.167, "formation_energy_eV_per_atom": -0.542, "structure_is_from": "Alexandria"}, {"formula": "MgNi2", "space_group": "P6_3/mmc", "share_of_atoms": 0.125, "formation_energy_eV_per_atom": -0.167, "structure_is_from": "the Materials Project"}], "energy_above_that_mixture_meV_per_atom": 31}, "notes_on_the_results": {"notes": ["DFT reaches this structure both by itself and after a learned potential has taken the relaxation's first steps. No distortion of lower symmetry was looked for, except any that an order of spins or orbitals brings, so the crystal may be unstable against one.", "The crystal's relaxation began in space group P2/m with 12 atoms in the primitive cell, and ended within 0.03 Å of the higher symmetry of space group Cmmm.", "No lower state came from starting with parallel or opposed spins."]}, "run_times": {"relaxation_and_ground_state": ["The learned potential PET-OMat, first guess at the structure, which DFT may not use (12 atoms): 15 s on 4 vCPUs (AMD EPYC).", "r²SCAN single point, 6 runs (12 atoms): from 20 s (162 k-points, light settings) to 24 s (48 k-points, spin-polarised) on 4 vCPUs (AMD EPYC), summing to 2.2 min.", "r²SCAN single point, 7 runs (spin-polarised, light settings): from 11 s (12 atoms, 162 k-points) to 32 s (24 atoms, 90 k-points) on 16 vCPUs (AMD EPYC), summing to 2.7 min.", "r²SCAN relaxation, 6 runs (12 atoms): from 14 s (72 k-points, spin-polarised, 5 steps) to 34 s (440 k-points, 6 steps) on 16 vCPUs (AMD EPYC), summing to 2.1 min.", "r²SCAN single point with band energies (12 atoms, 216 k-points, bands at 320 k-points): 15 s on 16 vCPUs (AMD EPYC).", "r²SCAN single point with density of states (12 atoms, 96 k-points, 768-point k-mesh for the density of states): 18 s on 16 vCPUs (AMD EPYC).", "r²SCAN+SOC single point with density of states (12 atoms, 96 k-points, 768-point k-mesh for the density of states): 52 s on 16 vCPUs (AMD EPYC).", "Together these used 1.8 vCPU-hours."]}}